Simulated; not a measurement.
{"formula": "ZnSe", "space_group": "F-43m", "property": "barrier to an ion's migration", "of": {"ion": "Zn", "charge": 2, "mechanism": "vacancy", "path": "the easiest"}, "method": {"name": "r²SCAN in a supercell, on paths from nudged elastic bands in the learned potential PET-MAD", "program": "The DFT code, with UPET 0.3.1 and ASE 3.30 for the paths", "known_error": "For doubly charged ions in crystals without moments we have compared only four barriers with measurements, which plain r²SCAN missed by 0.1 to 0.3 eV, three of them too low."}, "notes": ["The barrier is the least energy, above the lowest form of one isolated vacancy, at which the hops that were found join into an endless path. The energy to make the vacancy, its binding to other defects, and zero-point motion are left out.", "The supercell has 54 atoms and repeats every 12.0 Å, with the crystal's lattice held. The vacancy is made by removing Zn²⁺, against a uniform background charge, so no polaron goes with it.", "The potential's own values and the size corrections come from structures that the learned potential PET-MAD relaxed and DFT didn't. The potential was trained on r²SCAN, and has no notion of charge.", "Each energy has its own size correction, for the strain between the defect and its periodic copies, which the potential finds in a cell of 324 atoms. By a sum over point charges, the charge's interaction with its copies makes the barrier too high by about 0.8 eV divided by the static permittivity, which wasn't calculated.", "Fixed settings of the search for hops, unless a run says otherwise: BFGS relaxes the defect's forms to 0.015 eV/Å or for 150 steps, whichever comes first. A band starts with 5 to 9 images between its ends, and has springs of 1 eV/Å² and the improved tangent. FIRE moves it to 0.3 eV/Å or for 25 steps, and then, with its top image climbing and looser limits for the others, to 0.04 eV/Å or for 80 steps. A band that passes a resting place is split there. A top image that hasn't settled is then moved on its own, by BFGS. A hop is given up if its ends relax to other places, if over 0.12 eV/Å is left on its top image, or if an atom jumps over 2.2 Å between images. In a larger cell BFGS relaxes each form and saddle to 0.01 eV/Å or for 110 steps, with a saddle kept from moving along its band. Any band still running 120 minutes into the search is stopped, and so is any relaxation at 180 minutes.", "Fixed settings of DFT's correction of a hop: it takes up to 10 quasi-Newton steps, which start from the potential's force constants and move no atom over 0.2 Å. They end once the next is predicted to change the energy by under 0.02 eV, or 0.06 after the last that is allowed, and that change is added. A saddle whose first forces reach 0.15 eV/Å (rms) is also tested by a step off it.", "The remaining notes are on the crystal's structure and ground state.", "The gap in r²SCAN is typically 20 to 30% too narrow, by our tests."], "caution": "Some of these results are doubtful; see the notes after them.", "structure": {"cell": {"a": 5.666}, "sites": [["Zn", "4a", 0, 0, 0], ["Se", "4c", 0.25, 0.25, 0.25]], "relaxed_in": "r²SCAN", "starting_structure": "a measured one from the Crystallography Open Database"}, "values": {"barrier_eV": 1.29, "path_crosses_the_crystal": "in all three directions", "hops_calculated_in_DFT": [{"between": "two Zn sites", "length_Å": 4.01, "direction": "along ⟨110⟩", "saddle_above_the_lowest_form_eV": 1.29}], "neighbours_of_the_moving_ion": {"at_the_limiting_saddle": "1 Se at 2.33 Å, 4 more Se at 2.76 Å and 2 Zn at 3.17 Å", "nearest_other_atom_there": "Se at 3.72 Å", "nearest_Se_there_had_they_not_moved": "2.02 Å", "nearest_Se_when_it_is_on_its_lattice_site": "4 at 2.45 Å"}, "size_correction_in_the_barrier_eV": 0.02, "by_the_learned_potential_alone": {"barrier_eV": 1.32, "energies_along_the_limiting_hop_without_size_correction_eV": [0.0, 0.21, 0.66, 1.11, 1.3, 1.15, 0.69, 0.22, 0.0], "limiting_hop_bows_by_Å": 0.7}}, "ground_state": {"method": "r²SCAN", "program": "dft", "energy_above_hull_meV_per_atom": 0, "magnetic_order": "none"}, "notes_on_the_results": {"notes": ["On the potential's vacancy and saddle, r²SCAN found forces of 0.08 eV/Å (rms). Relaxing them in r²SCAN moved atoms by up to 0.05 Å. That took 1 step for the vacancy and 1 step for the saddle.", "In the supercell the potential has 1.30 eV for the saddle that limits its own easiest path, and on the same structures, with no atom moved, a second potential, PET-OMat, has 1.16 eV.", "The search follows a limited number of forms and hops, and can miss a lower path. Of 2 candidate hops, 1 was followed to a saddle."]}, "run_times": {"this_property": ["The learned potential PET-MAD, relaxations and nudged elastic bands for a vacancy's hops (53 atoms, at least 1 path, minima and saddles relaxed again with 323 atoms): 78 s on 16 vCPUs (AMD EPYC).", "The learned potential PET-MAD, finite-difference Hessian to precondition DFT's steps, 2 runs (53 atoms): 42 to 46 s each on 4 vCPUs (Intel Xeon).", "r²SCAN single point, 4 runs (53 atoms, 1 k-point, charged cell): 62 s to 2.0 min each on 4 vCPUs (Intel Xeon), summing to 6.0 min.", "Together these used 51 vCPU-minutes."]}}